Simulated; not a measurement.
{"formula": "Ba2LaInS5", "space_group": "Cmc2_1", "property": "band gap", "method": {"name": "HSE06, without phonons or spin–orbit coupling, but for the values that name the coupling", "program": "dft", "known_error": "In our tests on 150 semiconductors to which it gave 1 to 4 eV, HSE06 missed the measured gap by 0.3 eV on average, and was up to about 1 eV too narrow in ionic ones."}, "structure": {"cell": {"a": 4.232, "b": 18.173, "c": 12.894}, "sites": [["Ba", "4a", 0, 0.1118, 0], ["Ba", "4a", 0, 0.1312, 0.3706], ["La", "4a", 0, 0.2122, 0.6669], ["In", "4a", 0, 0.4569, 0.2416], ["S", "4a", 0, 0.0461, 0.6359], ["S", "4a", 0, 0.2882, 0.0197], ["S", "4a", 0, 0.3214, 0.3154], ["S", "4a", 0, 0.365, 0.6831], ["S", "4a", 0, 0.493, 0.9148]], "relaxed_in": "r²SCAN+rVV10", "starting_structure": "a calculated one from the Alexandria database"}, "values": {"band_gap_eV": 2.54, "gap_type": "direct", "valence_top_at": "Γ", "conduction_bottom_at": "Γ", "least_direct_gap_eV": 2.54, "band_gap_with_spin_orbit_eV": 2.52}, "ground_state": {"method": "r²SCAN+rVV10", "program": "dft", "energy_above_hull_meV_per_atom": 24, "band_gap_eV": 1.97, "magnetic_order": "none"}, "notes_on_the_results": {"notes": ["The gap with spin–orbit coupling is HSE06's, less the 0.02 eV that the coupling takes from the gap in r²SCAN on this structure."]}, "run_times": {"this_property": ["HSE06 single point with band energies (18 atoms, 20 k-points, bands at 3 k-points): 44 s on 16 vCPUs (AMD EPYC).", "r²SCAN single point, 2 runs (18 atoms): 25 s (20 k-points) and 45 s (80 k-points) on 4 vCPUs (AMD EPYC).", "r²SCAN single point with band energies (18 atoms, 20 k-points, bands at 48 k-points): 21 s on 16 vCPUs (AMD EPYC).", "r²SCAN single point with band energies (18 atoms, 20 k-points, bands at 4 k-points): 24 s on 4 vCPUs (AMD EPYC).", "r²SCAN+SOC single point with band energies (18 atoms, 20 k-points, with a search for the band edges over many further k-points): 2.5 min on 16 vCPUs (AMD EPYC).", "Together these used 64 vCPU-minutes.", "Of these, the runs added for a study of the band edges with spin–orbit coupling (methods run: r²SCAN, r²SCAN+SOC) used 52 vCPU-minutes.", "A calculation may also rest on runs that weren't added for it."]}}